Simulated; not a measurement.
{"formula": "AgMg2InSe4", "space_group": "Cm", "property": "surface energy and band edges", "of": {"face": "(0 0 1)", "terminations": ["Mg, with Se at 0.71 Å beneath it as cut", "Ag, with Se at 1.41 Å beneath it as cut"]}, "method": {"name": "r²SCAN+rVV10 on a slab, with HSE06 for the band edges that are marked so", "program": "dft", "known_error": "In our tests on ten faces, ionisation energies were on average 0.4 eV off in HSE06 and 0.8 in r²SCAN, and up to 1.1 and 1.7 too low (MgO), and seven faces' affinities 0.3 and 0.4 eV off on average, and up to 0.9 and 1.2; the surface energy is untested."}, "notes": ["The cut breaks 6.1 Ag–Se (2.58 to 2.73 Å) and 3.1 Mg–Se (2.61 Å) bonds per nm², for the two new faces together.", "The slab's two sides differ, so its energy and stress are their means, and any pair of numbers is in the order of the terminations.", "The slab is bare and stoichiometric. A learned potential (PET-OMat) chose its cut and starting positions, from which r²SCAN+rVV10 relaxed it, with its middle held. A reconstruction may have been missed.", "The remaining notes are on the crystal's structure and ground state.", "r²SCAN+rVV10 puts Cu's and Ag's filled d levels too high, so such a compound's gap is typically 0.6 to 1.1 eV too narrow, and can close."], "caution": "Some of these results are doubtful; see the notes after them.", "values": {"mean_surface_energy_J_per_m2": 0.52, "ionisation_energy_eV": [4.93, 4.74], "electron_affinity_eV": [4.34, 4.15], "ionisation_energy_hse06_eV": [5.31, 5.06], "electron_affinity_hse06_eV": [4.15, 3.9], "mean_tensile_surface_stress_averaged_over_directions_N_per_m": 0.3, "outer_atoms_move_out_from_slab_middle_A": [{"Mg": -0.73}, {"Ag": -0.88}]}, "structure": {"cell": {"a": 15.444, "b": 4.238, "c": 7.34, "beta": 117.11}, "sites": [["Ag", "2a", 0, 0, 0], ["Mg", "2a", 0.2277, 0, 0.5757], ["Mg", "2a", 0.7388, 0, 0.0929], ["In", "2a", 0.4761, 0, 0.52], ["Se", "2a", 0.1876, 0, 0.2022], ["Se", "2a", 0.413, 0, 0.7843], ["Se", "2a", 0.6687, 0, 0.6945], ["Se", "2a", 0.9296, 0, 0.2799]], "relaxed_in": "r²SCAN+rVV10", "starting_structure": "a calculated one, made by putting other elements into a structure from the Materials Project or the Crystallography Open Database and relaxing it with the learned potential PET-OMat", "slab": {"atoms": 24, "thickness_A": 19.6, "surface_cell": {"a": 4.24, "b": 8.01, "gamma": 74.7}}}, "ground_state": {"method": "r²SCAN+rVV10", "program": "dft", "energy_above_hull_meV_per_atom": 36, "magnetic_order": "none"}, "notes_on_the_results": {"notes": ["Relaxing moves Ag atoms by up to 1.2 Å, so the values are of a face that has rearranged, and may no longer end as it was cut.", "The surface stress isn't converged with thickness: a thinner slab gives 0.0 N/m.", "Another cut of this face gives 0.58 J/m², as the mean of its two sides."]}, "run_times": {"this_property": ["The learned potential PET-OMat, first guess at the structure, which DFT may not use (8 atoms): 10 s on 4 vCPUs (AMD EPYC).", "The learned potential PET-OMat, screening and relaxations of candidate slabs, 6 runs (at most 128 atoms): from 32 s (1 face) to 4.6 min (14 faces) on 16 vCPUs, summing to 9.0 min.", "r²SCAN+rVV10 single point, 20 runs: from 12 s (24 atoms, 6 k-points, cell with vacuum) to 4.3 min (80 atoms, 35 k-points, cell with vacuum) on 16 vCPUs, summing to 23 min.", "r²SCAN+rVV10 single point, 4 runs: from 14 s (16 atoms, 8 k-points, cell with vacuum) to 88 s (40 atoms, 12 k-points, cell with vacuum) on 4 vCPUs (AMD EPYC), summing to 2.3 min.", "r²SCAN+rVV10 single point, 4 runs: from 25 s (8 atoms, 168 k-points) to 52 s (16 atoms, 96 k-points) on 4 vCPUs, summing to 2.5 min.", "r²SCAN+rVV10 single point, 2 runs (16 atoms): 13 s (28 k-points, cell with vacuum) and 66 s (560 k-points) on 16 vCPUs.", "r²SCAN+rVV10 relaxation in a fixed cell, 2 runs (16 atoms, 18 k-points, cell with vacuum, 7 steps): 69 s to 2.5 min each on 4 vCPUs (Intel Xeon).", "r²SCAN+rVV10 relaxation in a fixed cell, 5 runs (cell with vacuum): from 37 s (24 atoms, 18 k-points, 6 steps) to 75 s (64 atoms, 6 k-points, 6 steps) on 16 vCPUs (AMD EPYC), summing to 4.5 min.", "r²SCAN+rVV10 relaxation in a fixed cell (40 atoms, 6 k-points, cell with vacuum, 7 steps): 22 s on one H100 GPU.", "r²SCAN+rVV10 single point with band energies, 4 runs (cell with vacuum): from 53 s (24 atoms, 28 k-points, bands at 32 k-points) to 3.8 min (64 atoms, 12 k-points, bands at 17 k-points) on 16 vCPUs (AMD EPYC), summing to 7.0 min.", "r²SCAN+rVV10 single point with band energies, 2 runs (8 atoms, bands at 1 k-point): 13 s (80 k-points) and 16 s (108 k-points) on 4 vCPUs (AMD EPYC).", "HSE06 single point with band energies (8 atoms, 80 k-points, bands at 1 k-point): 19 s on 16 vCPUs (AMD EPYC).", "HSE06 single point, 4 runs (cell with vacuum): from 35 s (16 atoms, 8 k-points) to 4.4 min (40 atoms, 6 k-points) on 16 vCPUs (AMD EPYC), summing to 7.3 min.", "Together these used 15 vCPU-hours and 22 s of an H100.", "These runs were for 7 cuts of its faces together."]}}